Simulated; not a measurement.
{"formula": "Ba2GaSn4", "space_group": "P2_1/m", "property": "relaxed structure and formation energy", "method": {"name": "r²SCAN", "program": "dft", "known_error": "On alloys and other crystals with few anions or none in our tests, it missed measured formation enthalpies by 0.05 eV per atom and volumes by 1.5% on average. Its competing phases and elements may have used any of our builds. Put on one zero, their energies agreed within 0.13 meV per atom in nine of ten, but about one magnetic run in fifty ended in another state."}, "notes": ["A learned potential took the relaxation's first steps, and DFT finished it. No distortion of lower symmetry was looked for, except any that an order of spins or orbitals brings, so the crystal may be unstable against one.", "The values with spin–orbit coupling rest on a further run, with no atom moved. All the others leave it out.", "The hull is built from a list of measured and predicted phases of these elements, in the same method. Most of those were relaxed by a learned potential and then loosely by DFT, which in a few left the potential's cell as it was.", "The states at the Fermi level are averaged over about 0.1 eV.", "A label such as Ba1 counts that element's sites, in the structure's order.", "The formation energy is relative to bcc Ba, α-Ga and grey Sn.", "Our list of phases has no other structure of this formula, so none was compared.", "r²SCAN puts grey tin, the reference for Sn, about 0.1 eV per atom too far below white tin, the metal (against the real difference in Mehl et al., arXiv:2010.07168). So a metal's formation energy can be about 0.1 eV too high for each Sn atom, as our fit to measured intermetallics also finds, with a wide scatter. That changes its energy above the hull only where elemental Sn is a competing phase."], "structure": {"cell": {"a": 7.121, "b": 7.922, "c": 9.03, "beta": 108.36}, "sites": [["Ba", "2e", 0.2012, 0.25, 0.4202], ["Ba", "2e", 0.2052, 0.25, 0.932], ["Ga", "2e", 0.5942, 0.25, 0.773], ["Sn", "2e", 0.7948, 0.25, 0.083], ["Sn", "2e", 0.7974, 0.25, 0.5642], ["Sn", "4f", 0.4149, 0.5621, 0.7278]], "relaxed_in": "r²SCAN", "before_relaxation": {"source": "a calculated one from the Alexandria database", "space_group": "P2_1/m", "cell": {"a": 7.083, "b": 7.922, "c": 9.173, "beta": 108.73}, "sites": [["Ba", "2e", 0.2114, 0.25, 0.4199], ["Ba", "2e", 0.2181, 0.25, 0.9376], ["Ga", "2e", 0.6011, 0.25, 0.7739], ["Sn", "2e", 0.8067, 0.25, 0.0839], ["Sn", "2e", 0.8137, 0.25, 0.5701], ["Sn", "4f", 0.399, 0.5598, 0.7231]]}}, "values": {"formation_energy_eV_per_atom": -0.524, "energy_above_hull_meV_per_atom": 89, "cohesive_energy_eV_per_atom": 3.37, "band_gap_eV": 0.0, "states_at_fermi_level_per_eV_per_atom": 0.27, "unenhanced_sommerfeld_coefficient_mJ_per_K2_per_mol_of_atoms": 0.64, "density_g_per_cm3": 5.63, "volume_Å3_per_atom": 34.53, "magnetic_order": "none", "formation_energy_with_spin_orbit_eV_per_atom": -0.526, "band_gap_with_spin_orbit_eV": 0.0, "states_at_fermi_level_with_spin_orbit_per_eV_per_atom": 0.27, "dimensions_of_bonding": 3, "is_polar": false, "nearest_neighbours_Å": {"Ga–Sn": 2.71, "Ba–Sn": 3.48, "Ba–Ga": 3.5}, "neighbours": {"Ba1": "9 Sn at 3.48 to 4.03 Å and 1 Ga at 3.52 Å [2 more Sn at 4.42 Å]", "Ba2": "1 Ga at 3.50 Å and 9 Sn at 3.59 to 3.98 Å", "Ga": "4 Sn (2 at 2.71 and 2 at 2.75 Å) and 2 Ba at 3.50 and 3.52 Å", "Sn1": "1 Ga at 2.71 Å, 2 Sn at 3.00 Å and 5 Ba at 3.48 to 3.98 Å", "Sn2": "1 Ga at 2.71 Å, 2 Sn at 2.99 Å and 5 Ba at 3.51 to 4.03 Å", "Sn3": "1 Ga at 2.75 Å, 3 Sn (1 at 2.98, 1 at 2.99 and 1 at 3.00 Å) and 4 Ba (2 at 3.67 and 2 at 3.71 Å) [1 more Ba at 4.42 Å]"}, "lowest_mixture_of_other_formulas": [{"formula": "BaSn2", "space_group": "P-3m1", "share_of_atoms": 0.75, "formation_energy_eV_per_atom": -0.696, "structure_is_from": "the Materials Project"}, {"formula": "BaGa4", "space_group": "I4/mmm", "share_of_atoms": 0.179, "formation_energy_eV_per_atom": -0.509, "structure_is_from": "the Materials Project"}, {"formula": "Sn", "share_of_atoms": 0.071}], "energy_above_that_mixture_meV_per_atom": 89}, "notes_on_the_results": {"notes": ["No moments survive from a start with parallel spins.", "Its electrons could fill whole bands, but these overlap the next by at least 1.40 eV."]}, "run_times": {"relaxation_and_ground_state": ["The learned potential PET-MAD, first guess at the structure, which DFT may not use (14 atoms): 12 s on 4 vCPUs (Intel Xeon).", "r²SCAN single point, 2 runs (14 atoms): 34 s (72 k-points, light settings) and 39 s (24 k-points, spin-polarised) on 4 vCPUs (Intel Xeon).", "r²SCAN single point, 2 runs (14 atoms): 12 s (192 k-points) and 12 s (72 k-points, spin-polarised, light settings) on 16 vCPUs (AMD EPYC).", "r²SCAN relaxation (14 atoms, 90 k-points, 8 steps): 21 s on 16 vCPUs (AMD EPYC).", "r²SCAN single point with band energies (14 atoms, 96 k-points, bands at 171 k-points): 31 s on 16 vCPUs (AMD EPYC).", "r²SCAN single point with density of states (14 atoms, 40 k-points, 320-point k-mesh for the density of states): 16 s on 16 vCPUs (AMD EPYC).", "r²SCAN+SOC single point with density of states (14 atoms, 40 k-points, 320-point k-mesh for the density of states): 1.8 min on 16 vCPUs (Intel Xeon).", "Together these used 60 vCPU-minutes."]}}